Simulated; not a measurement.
{"formula": "TaCl4", "space_group": "C2/m", "property": "relaxed structure and ground state", "method": {"name": "revPBE+D3", "program": "dft", "in_general": "The crystal is relaxed with density functional theory in a plane-wave PAW code, using revPBE+D3, with spin. That is revPBE, a GGA functional, with the D3(BJ) correction for dispersion forces. DFT starts from a learned potential's guess (PET-MAD or PET-OMat) where that lies near the starting structure, and from the starting structure too where the guess goes far. A few collinear magnetic orders are tried wherever a moment survives, and the relaxation keeps the starting symmetry unless such an order lowers it. All this is at 0 K, for perfectly ordered crystals, without zero-point energy, spin–orbit coupling or a Hubbard U."}, "values": {"volume_Å3_per_atom": 24.01, "density_g_per_cm3": 4.46, "formation_energy_eV_per_atom": -1.408, "band_gap_eV": 1.09, "least_direct_gap_eV": 1.17, "magnetic_order": "none"}, "structure": {"cell": {"a": 11.668, "b": 6.767, "c": 8.176, "beta": 131.93}, "sites": [["Ta", "4g", 0, 0.2195, 0], ["Cl", "4i", 0.2195, 0, 0.1808], ["Cl", "4i", 0.3088, 0, 0.842], ["Cl", "8j", 0.0323, 0.2448, 0.3107]], "relaxed_in": "revPBE+D3", "starting_structure": "a measured one from the Crystallography Open Database", "before_relaxation": {"space_group": "C2/m", "cell": {"a": 11.898, "b": 6.775, "c": 8.145, "beta": 131.53}, "sites": [["Ta", "4g", 0, 0.2203, 0], ["Cl", "4i", 0.2129, 0, 0.1855], ["Cl", "4i", 0.3129, 0, 0.8363], ["Cl", "8j", 0.023, 0.2438, 0.3017]]}}, "measured": ["Measured at an unlisted temperature: a = 11.898 Å, b = 6.775 Å, c = 8.145 Å and β = 131.53° (Zeitschrift für Kristallographie 211, 818, 1996; COD 8103875). The relaxed volume is 2.3% smaller. In the measured cell, the relaxed fractional coordinates put every atom within 0.11 Å of its measured place."], "notes_on_the_results": {"notes": ["Relaxed TaCl₄: space group C2/m, 10 atoms in the primitive cell, 24.01 Å³ per atom, 4.46 g/cm³", "Neighbours: Ta has 6 Cl (2 at 2.31, 2 at 2.43 and 2 at 2.53 Å) and 1 Ta at 2.97 Å [TaCl₆ octahedron, angles 83 to 105°]. Cl1 has 2 Ta at 2.43 Å (75° apart). Cl2 has 2 Ta at 2.53 Å (97° apart). Cl3 has 1 Ta at 2.31 Å.", "The strongest bonds, judged by their lengths, form chains, and the shortest contact between those is Cl–Cl at 3.50 Å.", "Formation energy: −1.408 eV per atom, from bcc Ta (space group Im-3m) and Cl₂ molecules.", "Magnetism: no moments. No lower state came from starting with parallel or opposed spins.", "Band gap (revPBE+D3): 1.09 eV, indirect, from a point near k = (0.34, 0.6, −0.25) to Γ. The least direct gap is 1.17 eV, at Γ. Here k is in the reciprocal axes of the conventional cell."]}, "run_times": {"this_calculation": ["revPBE+D3 single point, 3 runs (10 atoms): from 5 s (3×3×3 k-mesh, light settings) to 9 s (45 k-points, spin-polarised) on 4 vCPUs, summing to 21 s.", "revPBE+D3 relaxation (10 atoms, 45 k-points, 9 steps): 14 s on 4 vCPUs (Intel Xeon).", "revPBE+D3 relaxation (10 atoms, 180 k-points, 2 steps): 12 s on 16 vCPUs (Intel Xeon).", "revPBE+D3 single point with band energies, 2 runs (10 atoms, 45 k-points): 6 s (bands at 28 k-points) and 10 s (bands at 69 k-points) on 4 vCPUs (Intel Xeon).", "s-dftd3, D3 dispersion energies at several volumes (10 atoms): 1 s on 4 vCPUs (Intel Xeon).", "Together these used 6.7 vCPU-minutes."]}}